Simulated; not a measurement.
{"series": "added X (4.4 per nm², or 1/2 for each (1×1) cell of the unreconstructed face), on bare Al(110)", "what_changes": "the halogen X", "about": "These values are gathered from the members' own records, and the series may have further members that aren't given here. A pair of members is compared in the methods that have both. The methods disagree on it if two put it in opposite orders, each by more than any stated margin, and it's otherwise too close to tell if one is within that margin. Signs are counted likewise. A percentage is null where the mean size is within the margin. Agreement between methods doesn't show that they're right.", "quantities": [{"quantity": "the mean energy of 1/2 X₂(g) → X(surface), in eV", "methods_and_checks": ["r²SCAN+rVV10, on the lowest structures that a search on learned potentials and DFT's relaxations found. A mean or a change counts from the starting surface. RPBE and rev-vdW-DF2 are single points on the r²SCAN+rVV10 structures and lattice, and of those only rev-vdW-DF2 has dispersion. The cell keeps the untreated lattice, so a modified layer can be strained. Energies have no zero-point, thermal or spin–orbit terms, and none is a barrier. Against measurements, r²SCAN+rVV10 overbound atoms on metals by a mean 12% of their bonds (28% for halogens), where RPBE erred by 5%, and its shifts of levels were off by 38%. Both missed our marks."], "members": [{"member": "F", "note": "Back bonds broken in the cell: 7. Added atoms that lie beneath a neighbour: 2. Atoms other than H, N, O, S and halogens that lie over 1.2 Å from the starting places that they best match: 1 Al (up to 6.1 Å; 1 lifted by over 1.5 Å, and at most 2.9).", "r²SCAN+rVV10": -4.72, "RPBE": -4.27, "rev-vdW-DF2": -4.51}, {"member": "Cl", "note": "The added atoms lie on the surface, and break none of its back bonds.", "r²SCAN+rVV10": -2.51, "RPBE": -2.06, "rev-vdW-DF2": -2.31}, {"member": "Br", "note": "The added atoms lie on the surface, and break none of its back bonds.", "r²SCAN+rVV10": -2.18, "RPBE": -1.69, "rev-vdW-DF2": -1.99}, {"member": "I", "note": "The added atoms lie on the surface, and break none of its back bonds.", "r²SCAN+rVV10": -1.75, "RPBE": -1.27, "rev-vdW-DF2": -1.61}], "agreement": {"margin": 0.03, "all methods": {"on_each_member's_sign": {"agree": 4, "disagree": 0}, "on_each_pair's_order": {"agree": 6, "disagree": 0}}, "RPBE against r²SCAN+rVV10": {"on_each_member's_sign": {"agree": 4, "disagree": 0}, "on_each_pair's_order": {"agree": 6, "disagree": 0}, "mean_difference": 0.468, "mean_absolute_difference_as_percent_of_the_mean_size": 16.8, "mean_absolute_difference_in_changes_between_members_as_percent_of_their_mean_size": 1.6}, "rev-vdW-DF2 against r²SCAN+rVV10": {"on_each_member's_sign": {"agree": 4, "disagree": 0}, "on_each_pair's_order": {"agree": 6, "disagree": 0}, "mean_difference": 0.185, "mean_absolute_difference_as_percent_of_the_mean_size": 6.6, "mean_absolute_difference_in_changes_between_members_as_percent_of_their_mean_size": 2.4}}}, {"quantity": "the change of the work function, in eV", "methods_and_checks": [{"for": ["F"], "about": "r²SCAN+rVV10, on the lowest structures that a search on learned potentials and DFT's relaxations found. A mean or a change counts from the starting surface. RPBE and rev-vdW-DF2 are single points on the r²SCAN+rVV10 structures and lattice, and of those only rev-vdW-DF2 has dispersion. The cell keeps the untreated lattice, so a modified layer can be strained. Energies have no zero-point, thermal or spin–orbit terms, and none is a barrier. Against measurements, r²SCAN+rVV10 overbound atoms on metals by a mean 12% of their bonds (28% for halogens), where RPBE erred by 5%, and its shifts of levels were off by 38%. Both missed our marks. A rebuilt layer's shift of levels depends on the structure that its search ended in, which all the methods share. In 76 such layers a second search moved it by a mean 22% (0.24 eV) in r²SCAN+rVV10, and by up to 2 eV, with a change of sign. It moved 78 plain overlayers' shifts by a mean 4%, and seven of those by 0.05 to 0.5 eV."}, {"for": ["Cl", "Br", "I"], "about": "r²SCAN+rVV10, on the lowest structures that a search on learned potentials and DFT's relaxations found. A mean or a change counts from the starting surface. RPBE and rev-vdW-DF2 are single points on the r²SCAN+rVV10 structures and lattice, and of those only rev-vdW-DF2 has dispersion. The cell keeps the untreated lattice, so a modified layer can be strained. Energies have no zero-point, thermal or spin–orbit terms, and none is a barrier. Against measurements, r²SCAN+rVV10 overbound atoms on metals by a mean 12% of their bonds (28% for halogens), where RPBE erred by 5%, and its shifts of levels were off by 38%. Both missed our marks."}], "members": [{"member": "F", "r²SCAN+rVV10": 0.78, "RPBE": 0.78, "rev-vdW-DF2": 0.78}, {"member": "Cl", "r²SCAN+rVV10": 0.99, "RPBE": 1.0, "rev-vdW-DF2": 1.0}, {"member": "Br", "r²SCAN+rVV10": 0.82, "RPBE": 0.79, "rev-vdW-DF2": 0.81}, {"member": "I", "r²SCAN+rVV10": 0.28, "RPBE": 0.29, "rev-vdW-DF2": 0.33}], "agreement": {"margin": 0.03, "all methods": {"on_each_member's_sign": {"agree": 4, "disagree": 0}, "on_each_pair's_order": {"agree": 5, "disagree": 0, "too_close_to_tell": 1}}, "RPBE against r²SCAN+rVV10": {"on_each_member's_sign": {"agree": 4, "disagree": 0}, "on_each_pair's_order": {"agree": 5, "disagree": 0, "too_close_to_tell": 1}, "mean_difference": -0.0025, "mean_absolute_difference_as_percent_of_the_mean_size": 1.7, "mean_absolute_difference_in_changes_between_members_as_percent_of_their_mean_size": 6.0}, "rev-vdW-DF2 against r²SCAN+rVV10": {"on_each_member's_sign": {"agree": 4, "disagree": 0}, "on_each_pair's_order": {"agree": 5, "disagree": 0, "too_close_to_tell": 1}, "mean_difference": 0.0125, "mean_absolute_difference_as_percent_of_the_mean_size": 2.4, "mean_absolute_difference_in_changes_between_members_as_percent_of_their_mean_size": 8.8}}}, {"quantity": "the energy to take off AlX(g), in eV", "methods_and_checks": ["r²SCAN+rVV10. Each value is one local removal from the lowest structure that a search found, with ligands from within 5 Å. What stays behind was only relaxed, so a value is an upper bound, and can jump by several eV between members with the atom that was within reach and how well its hole heals. All the methods share those structures, so their agreement doesn't make such a jump a trend in etching. None has been checked against a measurement. RPBE and rev-vdW-DF2 are single points on the r²SCAN+rVV10 structures and lattice, and of those only rev-vdW-DF2 has dispersion. The cell keeps the untreated lattice, so a modified layer can be strained. Energies have no zero-point, thermal or spin–orbit terms, and none is a barrier."], "members": [{"member": "F", "note": "Bonds cut: 6 Al–Al and 1 Al–F. It had none of its 1 ligand, and took 1 from other atoms.", "r²SCAN+rVV10": 2.64, "RPBE": 1.92, "rev-vdW-DF2": 2.14}, {"member": "Cl", "note": "Bonds cut: 7 Al–Al and 1 Al–Cl. It had none of its 1 ligand, and took 1 from other atoms.", "r²SCAN+rVV10": 2.51, "RPBE": 1.62, "rev-vdW-DF2": 2.0}, {"member": "Br", "note": "Bonds cut: 7 Al–Al and 1 Al–Br. It had 1 of its 1 ligand already.", "r²SCAN+rVV10": 2.59, "RPBE": 1.58, "rev-vdW-DF2": 2.07}, {"member": "I", "note": "Bonds cut: 7 Al–Al and 1 Al–I. It had 1 of its 1 ligand already.", "r²SCAN+rVV10": 2.91, "RPBE": 1.81, "rev-vdW-DF2": 2.37}], "agreement": {"margin": 0.03, "all methods": {"on_each_member's_sign": {"agree": 4, "disagree": 0}, "on_each_pair's_order": {"agree": 4, "disagree": 2}}, "RPBE against r²SCAN+rVV10": {"on_each_member's_sign": {"agree": 4, "disagree": 0}, "on_each_pair's_order": {"agree": 4, "disagree": 2}, "mean_difference": -0.93, "mean_absolute_difference_as_percent_of_the_mean_size": 34.9, "mean_absolute_difference_in_changes_between_members_as_percent_of_their_mean_size": 100.8}, "rev-vdW-DF2 against r²SCAN+rVV10": {"on_each_member's_sign": {"agree": 4, "disagree": 0}, "on_each_pair's_order": {"agree": 6, "disagree": 0}, "mean_difference": -0.517, "mean_absolute_difference_as_percent_of_the_mean_size": 19.4, "mean_absolute_difference_in_changes_between_members_as_percent_of_their_mean_size": 10.4}}}, {"quantity": "the energy to take off AlX₃(g), in eV", "methods_and_checks": ["r²SCAN+rVV10. Each value is one local removal from the lowest structure that a search found, with ligands from within 5 Å. What stays behind was only relaxed, so a value is an upper bound, and can jump by several eV between members with the atom that was within reach and how well its hole heals. All the methods share those structures, so their agreement doesn't make such a jump a trend in etching. None has been checked against a measurement. RPBE and rev-vdW-DF2 are single points on the r²SCAN+rVV10 structures and lattice, and of those only rev-vdW-DF2 has dispersion. The cell keeps the untreated lattice, so a modified layer can be strained. Energies have no zero-point, thermal or spin–orbit terms, and none is a barrier."], "members": [{"member": "F", "note": "Bonds cut: 2 Al–F. It had 3 of its 3 ligands already.", "r²SCAN+rVV10": 2.3, "RPBE": 1.45, "rev-vdW-DF2": 1.99}, {"member": "Cl", "note": "Bonds cut: 7 Al–Al and 3 Al–Cl. It had 2 of its 3 ligands, and took 1 from other atoms.", "r²SCAN+rVV10": 1.69, "RPBE": 0.61, "rev-vdW-DF2": 1.42}, {"member": "Br", "note": "Bonds cut: 7 Al–Al and 4 Al–Br. It had 1 of its 3 ligands, and took 2 from other atoms.", "r²SCAN+rVV10": 2.02, "RPBE": 0.77, "rev-vdW-DF2": 1.75}, {"member": "I", "note": "Bonds cut: 7 Al–Al and 5 Al–I. It had 1 of its 3 ligands, and took 2 from other atoms.", "r²SCAN+rVV10": 2.48, "RPBE": 1.11, "rev-vdW-DF2": 2.25}], "agreement": {"margin": 0.03, "all methods": {"on_each_member's_sign": {"agree": 4, "disagree": 0}, "on_each_pair's_order": {"agree": 5, "disagree": 1}}, "RPBE against r²SCAN+rVV10": {"on_each_member's_sign": {"agree": 4, "disagree": 0}, "on_each_pair's_order": {"agree": 5, "disagree": 1}, "mean_difference": -1.14, "mean_absolute_difference_as_percent_of_the_mean_size": 53.6, "mean_absolute_difference_in_changes_between_members_as_percent_of_their_mean_size": 65.3}, "rev-vdW-DF2 against r²SCAN+rVV10": {"on_each_member's_sign": {"agree": 4, "disagree": 0}, "on_each_pair's_order": {"agree": 6, "disagree": 0}, "mean_difference": -0.27, "mean_absolute_difference_as_percent_of_the_mean_size": 12.7, "mean_absolute_difference_in_changes_between_members_as_percent_of_their_mean_size": 9.1}}}]}